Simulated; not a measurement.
{"formula": "Ba2GdTaO6", "space_group": "Fm-3m", "property": "Mössbauer parameters", "of": {"nucleus": "155Gd"}, "method": {"name": "r²SCAN", "program": "dft", "known_error": "In our tests its isomer shifts missed 17 measured ones by 0.02 mm/s on average, of a range of 0.7."}, "notes": ["The parameters are for atoms at rest. Velocities are for the γ ray of 86.5 keV.", "The isomer shift is against a source in SmPd₃, from the density at the nucleus by a straight line that is fitted to the measured shifts of 17 sites. Thirteen of those sites are in closely related silicides, and none is in an oxide.", "The values leave out spin–orbit coupling.", "The remaining notes are on the crystal's structure and ground state.", "In a wide-gap oxide of Ti, V, Nb, Ta, Mo or W, the gap in r²SCAN is typically 0 to 15% below the measured edge of absorption, by our tests.", "With spin–orbit coupling a gap in r²SCAN is usually too narrow, so it needn't be nearer the real one than the gap without.", "r²SCAN can choose the wrong magnetic order, or give one to a crystal that really has none."], "caution": "The crystal's structure or ground state is in some doubt; see the notes after the results.", "structure": {"cell": {"a": 8.52}, "sites": [["Ba", "8c", 0.25, 0.25, 0.25], ["Gd", "4a", 0, 0, 0], ["Ta", "4b", 0.5, 0.5, 0.5], ["O", "24e", 0.2661, 0, 0]], "relaxed_in": "r²SCAN", "starting_structure": "a calculated one from the Materials Project"}, "values": {"sites": {"Gd": {"isomer_shift_mm_per_s": 0.43, "quadrupole_coupling_mm_per_s": 0}}}, "ground_state": {"method": "r²SCAN", "program": "dft", "energy_above_hull_meV_per_atom": 0, "magnetic_order": "ferromagnetic", "kind_of_order_is_decided_in_this_method": false}, "notes_on_the_results": {"notes": ["No hyperfine field is given, since in our tests at Eu and Gd its contact part was 3 to 8 times the whole measured field.", "The remaining notes are on the crystal's structure and ground state.", "The magnetic order is undecided, since the lowest states are too close to rank with confidence.", "The gap depends on the order: in r²SCAN and on the same k-points, another state, with opposed spins and no net moment, has a gap that is 0.25 eV wider."]}, "run_times": {"this_property": ["r²SCAN single point with electric field gradients (10 atoms, 6×6×6 k-mesh, spin-polarised): 24 s on 4 vCPUs (Intel Xeon)."]}}